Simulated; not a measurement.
{"formula": "MnOCl", "space_group": "P2_1/m", "property": "band gap", "method": {"name": "HSE06, without phonons or spin–orbit coupling", "program": "dft", "known_error": "In our tests on 44 magnetic insulators of 3d metals, HSE06 missed the measured gap, mostly an edge of absorption, by 0.7 eV on average, and was usually too wide."}, "notes": ["Whether the gap is direct is judged in the zone of the magnetic cell, which is twice as large as the crystal's primitive cell and folds its bands.", "The remaining notes are on the crystal's structure and ground state.", "r²SCAN+U+rVV10 can choose the wrong magnetic order, or give one to a crystal that really has none."], "structure": {"cell": {"a": 3.431, "b": 3.731, "c": 7.842, "beta": 97.02}, "sites": [["Mn", "2e", 0.2121, 0.25, 0.1187], ["O", "2e", 0.7736, 0.25, 0.9399], ["Cl", "2e", 0.7211, 0.25, 0.3317]], "relaxed_in": "r²SCAN+U+rVV10 (U = 1.7 eV on Mn)", "starting_structure": "a calculated one from the Alexandria database"}, "values": {"band_gap_eV": 2.17, "gap_type": "indirect", "least_direct_gap_eV": 2.28, "sizes_of_the_largest_moments_within_atomic_spheres_μB": {"Mn": 3.34}}, "ground_state": {"method": "r²SCAN+U+rVV10", "program": "dft", "energy_above_hull_meV_per_atom": 61, "band_gap_eV": 0.84, "magnetic_order": "antiferromagnetic"}, "notes_on_the_results": {"notes": ["The remaining notes are on the crystal's structure and ground state.", "An estimate puts this formula's other structure higher. It rests on a stored DFT result in the DFT code's r²SCAN+U, shifted by a fit to the scale of the DFT code's r²SCAN+U+rVV10. Only the shift depends on a structure that a learned potential relaxed."]}, "run_times": {"this_property": ["HSE06 single point with band energies (12 atoms, 48 k-points, bands at 6 k-points, spin-polarised): 23 s on 16 vCPUs (AMD EPYC)."]}}